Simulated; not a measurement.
{"formula": "Ga2SiF6", "space_group": "Pnnm", "property": "lattice thermal conductivity", "of": {"temperature_K": 600}, "method": {"name": "the phonons' Boltzmann equation by relaxation times, with three-phonon and isotope scattering, and wave-like tunnelling between branches, on forces from r²SCAN", "program": "The DFT code and phono3py 4.13, with our own scripts for the force constants", "known_error": "In our tests near 300 K, some in PBEsol, crystals that were too anharmonic for this method or had imaginary modes came out at 0.3 to 4 times the measured value."}, "notes": ["The crystal is taken as perfectly ordered, and any mixing of its elements on one kind of site, as in a solid solution, would usually lower the conductivity, and greatly if their masses differ widely.", "An element's sites are numbered in the order in which the structure lists them.", "Wavevectors q are in the reciprocal axes of the conventional cell.", "The remaining notes are on the crystal's structure and ground state.", "The gap of a halide in r²SCAN is typically 25 to 35% too narrow, by our tests."], "caution": "Some of these results are doubtful; see the notes after them.", "structure": {"cell": {"a": 7.27, "b": 7.873, "c": 5.353}, "sites": [["Ga", "4g", 0.4263, 0.2182, 0], ["Si", "2a", 0, 0, 0], ["F", "4g", 0.1108, 0.1902, 0], ["F", "8h", 0.1457, 0.9284, 0.2245]], "relaxed_in": "r²SCAN", "starting_structure": "a calculated one from the Alexandria database"}, "values": {"conductivity_W_per_m_K": null}, "ground_state": {"method": "r²SCAN", "program": "dft", "energy_above_hull_meV_per_atom": 104, "magnetic_order": "none"}, "notes_on_the_results": {"notes": ["The conductivity isn't settled, since the fitted force constants give imaginary phonons, among them one of 3i cm⁻¹ at q = (0, 1/6, 0) (in the Brillouin zone of Pnnm), moving the atoms mostly along c, with 48% of its kinetic energy on Ga and 42% on F (29% on F2 and 14% on F1), which may be the fit's error or a real instability.", "With the imaginary modes simply left out, phono3py gives 0.61 W/(m K) at 600 K, as a mean over directions, with principal values from 0.47 to 0.84. That is by relaxation times and tunnelling, and without four-phonon scattering. It may be far off, and counts as no value. In our test in DFT, five real crystals with modes of up to 110i cm⁻¹ came out at 0.3 to 1.9 times their measured conductivities.", "In its harmonic spectrum, by frozen waves, a mode at Γ or on the zone's boundary is too soft, beside the calculation's noise, to be sure of its frequency or that it's real.", "The remaining notes are on the crystal's structure and ground state.", "The crystal's relaxation began in space group P2_1/c with 18 atoms in the primitive cell, and ended within 0.03 Å of the higher symmetry of space group Pnnm."]}, "run_times": {"this_property": ["Drawing of randomly displaced supercells: 2 s on 4 vCPUs (AMD EPYC).", "r²SCAN single point, 70 runs: from 5 s (90 atoms, 2 k-points) to 53 s (90 atoms, 6 k-points) on 16 vCPUs, summing to 12 min.", "r²SCAN single point, 12 runs: from 11 s (54 atoms, 4 k-points) to 14 s (72 atoms, 2 k-points) on 4 vCPUs (AMD EPYC), summing to 2.5 min.", "r²SCAN DFPT permittivity and Born charges with their ground state (18 atoms, 36 k-points, further k-points of its own for the field's response): 16 s on 16 vCPUs (AMD EPYC).", "phono3py, harmonic phonons, after a fit of force constants to given forces (18 atoms, 441 q-points): 53 s on 16 vCPUs (Intel Xeon).", "phono3py, phonon Boltzmann transport by relaxation times with three-phonon scattering, after a fit of force constants to given forces (18 atoms, 441 q-points): 2.4 min on 16 vCPUs (AMD EPYC).", "Together these used 4.3 vCPU-hours."]}}